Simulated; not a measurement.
{"subject": "a clean grain boundary", "material": "Mo (bcc)", "boundary": "Σ13 (320)[001] symmetric tilt boundary", "method": "Plane-wave PAW DFT in our DFT code, at 0 K, without vibrations or spin–orbit coupling. The cell is a periodic bicrystal of 60 atoms, with two equivalent boundaries about 13 Å apart. r²SCAN relaxed its atoms (to 0.01 eV/Å, from a shaken start in place of the program's test for saddles) and its third vector, with the other two held at r²SCAN's bulk lattice. The boundary's energy is the bicrystal's excess over the perfect crystal, on the same k-points in the plane. The work of separation is the energy to part one boundary into two faces in the same repeat, so it has no plastic work and no larger reconstruction. The faces are as the cut leaves them, and may keep part of the boundary. r²SCAN relaxed the faces on a coarser mesh, and their energy is on the bicrystal's. The values in PBEsol and RPBE are single points on r²SCAN's structures, scaled evenly to each method's own bulk volume. The bicrystal's mesh has 96 k-points, a Gaussian smearing of 0.15 eV is extrapolated to none, and the smooth cutoff's middle is 450 eV in r²SCAN, 450 eV in PBEsol and 450 eV in RPBE. The search for lower electronic states was on for these energies.", "search": "Potentials only proposed the structures. 1,931 trials, many with annealing, varied the grains' slide and the boundary's number of atoms, in repeats of up to 2 coincidence cells. Most ran on the learned potential NEP89, and the learned potential PET-MAD ranked the best. The first two searches, which were independent, ended on the same energy. r²SCAN relaxed 2 candidates, and this is the lowest that ended soundly, or the simplest within 0.003 J/m² plus 0.7% of it. The cut is the weakest that the potential found among 36 flat and wavy ones.", "lab_check": "This sort missed its lab check, of clean boundaries in metals. The median of three of our higher-energy boundaries stood for a polycrystal. The energies were measured hot, and ours are at 0 K. Works of separation are unchecked.", "our_tests": "These are of samples from all our crystals. Of 62 boundaries searched again, about three times as long and from other seeds, 4 fell by 3 to 5% in energy and no other by over 1%. In 30, grains 1.7 times as thick changed the energy by 1.3% on average (at most 6.5%), and the excess volume by 0.03 Å (10% of its mean). Relaxing 13 again, with no symmetry and the program's own tolerances and test for saddles, left 12 within 0.5%, while one grain of the other transformed. On six, VASP's r²SCAN was within 3% of our DFT code's in the work of separation, and in the energy within 4%, or 0.003 J/m² for a twin of 0.02.", "geometry": {"relation": "The upper grain is the lower one turned by 180° about the boundary's normal.", "disorientation_deg": 22.6, "lower_grain's_directions": {"x": "[001]", "y": "[2-30]"}, "r²SCAN_lattice_constants_A": [3.151, 3.151, 3.151], "in_series": ["symmetric tilt about [001], at 67.4° (the tilt angle, which is 0° on (100))"]}, "boundary_energy_J_m2": {"r²SCAN": 1.925, "PBEsol": 1.874, "RPBE": 1.726}, "work_of_separation_J_m2": {"r²SCAN": 4.63, "PBEsol": 4.91, "RPBE": 3.99}, "agreement": "The methods agree on the sign of the boundary's energy, and span 10% of r²SCAN's value. The methods agree on the sign of the work of separation, and span 20% of r²SCAN's value.", "r²SCAN_form": {"about": "A bond joins atoms within 3.8 Å. An atom is disturbed if its nearest shells, of twelve or more atoms, lie, as a root mean square, over a tenth of the shortest bond from their places in either grain. A hole's radius is the distance from its middle to the nearest nucleus. Counts are for one boundary.", "excess_volume_A3_per_A2": 0.2, "repeat_in_coincidence_cells": 1, "repeat's_area_A2": 35.8, "the_boundary's_plane_is": "no mirror or glide plane", "disturbed_atoms_per_nm2": 25.1, "net_bonds_missing_per_nm2": 5.6, "bonds_cut_in_separation_per_nm2": 55.9, "shortest_distances_A": {"bicrystal": {"Mo–Mo": 2.45}, "bulk": {"Mo–Mo": 2.73}}, "roomiest_hole's_radius_A": {"bicrystal": 2.05, "bulk": 1.76}}, "r²SCAN_sites": {"about": "The 11 most disturbed of the boundary's unlike sites, and then the bulk's.", "columns": ["element", "height_over_the_boundary_A", "in_each_repeat", "bonds", "shortest_bond_A", "mean_bond_A", "voronoi_volume_A3", "bader_charge_e"], "rows": [["Mo", 0.0, 1, 12, 2.47, 2.83, 15.4, -0.07], ["Mo", 0.0, 1, 16, 2.71, 3.13, 18.0, 0.09], ["Mo", 1.08, 2, 13, 2.45, 2.91, 15.8, -0.07], ["Mo", 0.0, 1, 14, 2.67, 2.93, 16.0, -0.02], ["Mo", 1.32, 2, 14, 2.65, 2.99, 17.1, 0.06], ["Mo", 2.04, 2, 13, 2.47, 2.86, 15.2, -0.05], ["Mo", 2.26, 2, 14, 2.62, 2.92, 15.8, 0.0], ["Mo", 2.58, 2, 14, 2.62, 2.96, 16.7, 0.02], ["Mo", 3.18, 2, 14, 2.55, 2.94, 15.6, -0.03], ["Mo", 3.6, 2, 14, 2.69, 2.91, 15.8, 0.02], ["Mo", 4.09, 2, 14, 2.58, 2.91, 15.4, 0.0], ["Mo", "bulk", null, 14, 2.73, 2.91, 15.6, 0.0]]}, "r²SCAN_other_forms": [{"repeat_in_coincidence_cells": 1, "boundary_energy_J_m2": 2.124, "excess_volume_A3_per_A2": 0.23}], "r²SCAN_structure": {"about": "The relaxed bicrystal, in Cartesian Å. One boundary lies at z = 13.30, and the other at about 0.", "cell": [[3.151, 0.0, 0.0], [0.0, 11.36, 0.0], [0.0, 0.0, 26.606]], "atoms": ["Mo 0.00 9.03 0.00", "Mo 1.58 6.82 0.00", "Mo 0.00 4.60 0.00", "Mo 2.15 11.32 1.08", "Mo 0.52 2.11 1.32", "Mo 1.77 4.36 2.04", "Mo 0.18 6.62 2.26", "Mo 1.82 8.74 2.58", "Mo 0.37 10.90 3.18", "Mo 1.94 1.74 3.60", "Mo 0.27 3.92 4.09", "Mo 1.83 6.16 4.48", "Mo 0.28 8.31 4.87", "Mo 1.89 10.48 5.33", "Mo 0.31 1.31 5.79", "Mo 1.86 3.49 6.24", "Mo 0.27 5.68 6.65", "Mo 1.86 7.88 7.07", "Mo 0.31 10.05 7.52", "Mo 1.89 0.88 7.97", "Mo 0.28 3.05 8.43", "Mo 1.83 5.20 8.83", "Mo 0.27 7.44 9.22", "Mo 1.94 9.62 9.70", "Mo 0.37 0.46 10.12", "Mo 1.82 2.62 10.72", "Mo 0.18 4.74 11.04", "Mo 1.77 7.00 11.27", "Mo 0.52 9.25 11.98", "Mo 2.15 0.04 12.22", "Mo 0.00 2.33 13.30", "Mo 1.58 4.54 13.30", "Mo 0.00 6.76 13.30", "Mo 1.00 0.04 14.38", "Mo 2.63 9.25 14.62", "Mo 1.38 7.00 15.34", "Mo 2.97 4.74 15.57", "Mo 1.34 2.62 15.88", "Mo 2.78 0.46 16.49", "Mo 1.21 9.62 16.90", "Mo 2.88 7.44 17.39", "Mo 1.32 5.20 17.78", "Mo 2.87 3.05 18.17", "Mo 1.26 0.88 18.63", "Mo 2.84 10.05 19.09", "Mo 1.29 7.88 19.54", "Mo 2.88 5.68 19.95", "Mo 1.29 3.49 20.37", "Mo 2.84 1.31 20.82", "Mo 1.26 10.48 21.28", "Mo 2.87 8.31 21.74", "Mo 1.32 6.16 22.13", "Mo 2.88 3.92 22.52", "Mo 1.21 1.74 23.01", "Mo 2.78 10.90 23.42", "Mo 1.34 8.74 24.03", "Mo 2.97 6.62 24.34", "Mo 1.38 4.36 24.57", "Mo 2.63 2.11 25.29", "Mo 1.00 11.32 25.53"]}, "run_times": ["search for the boundary's low forms, on the learned potential NEP89 (in LAMMPS) and the learned potential PET-MAD, 2 runs: 331 to 374 s each on 16 vCPUs (Intel Xeon).", "r²SCAN relaxation of the bulk, in our DFT code (1 atoms): 12 s on 16 vCPUs (AMD EPYC).", "r²SCAN relaxation of one form of the boundary, with single points of it and of the perfect crystal, in our DFT code, 2 runs (58 to 60 atoms): 188 to 270 s each on 16 vCPUs (AMD EPYC).", "r²SCAN single points of the bicrystal and the perfect crystal, in our DFT code, 2 runs (58 to 60 atoms): 469 to 490 s each on 16 vCPUs (AMD EPYC).", "search for the weakest cut, on the learned potential PET-MAD (60 atoms): 53 s on 16 vCPUs (AMD EPYC).", "r²SCAN relaxation and single point of the cleaved cell, in our DFT code (60 atoms): 689 s on 16 vCPUs (AMD EPYC).", "PBEsol relaxation of the bulk, in our DFT code (1 atoms): 13 s on 16 vCPUs (AMD EPYC).", "PBEsol single points of the bicrystal and the perfect crystal, in our DFT code (60 atoms): 202 s on 16 vCPUs (AMD EPYC).", "PBEsol single point of the cleaved cell, in our DFT code (60 atoms): 439 s on 16 vCPUs (AMD EPYC).", "RPBE relaxation of the bulk, in our DFT code (1 atoms): 13 s on 16 vCPUs (AMD EPYC).", "RPBE single points of the bicrystal and the perfect crystal, in our DFT code (60 atoms): 205 s on 16 vCPUs (AMD EPYC).", "RPBE single point of the cleaved cell, in our DFT code (60 atoms): 334 s on 16 vCPUs (AMD EPYC)."]}